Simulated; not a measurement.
{"formula": "GdNbO4", "space_group": "P2/c", "property": "magnetic ground state among collinear orders", "method": {"name": "r²SCAN", "program": "dft", "known_error": "On compounds whose moments are Gd's in our tests, it told rightly whether a magnet has a net moment or is an antiferromagnet in 74 of 88, and gave a net moment to 14 of the 68 antiferromagnets. Its competing phases and elements may have used one too. Put on one zero, their energies agreed within 0.13 meV per atom in nine of ten, but about one magnetic run in fifty ended in another state."}, "notes": ["The moments are spins alone, and a site's is that within a sphere whose radius is about 0.4 of its atom's shortest bond.", "In a wide-gap oxide of Ti, V, Nb, Ta, Mo or W, the gap in r²SCAN is typically 0 to 15% below the measured edge of absorption, by our tests."], "caution": "Some of these results are doubtful; see the notes after them.", "values": {"magnetic_order": "antiferromagnetic", "kind_of_order_is_decided_in_this_method": true, "net_moment_μB_per_formula_unit": 0.0, "site_moments_μB": {"Gd": [6.88, -6.88]}, "list_of_orders": [{"order": "spins opposed in all of the Gd–Gd pairs at 3.76 Å, all at 3.92 Å and all at 5.15 Å", "energy_meV_per_magnetic_atom": -1.2}, {"order": "the ground state's order (spins opposed in all of the Gd–Gd pairs at 3.76 Å, all at 3.92 Å and none at 5.15 Å)", "energy_meV_per_magnetic_atom": -1.1}, {"order": "spins opposed in all of the Gd–Gd pairs at 3.76 Å, none at 3.92 Å and all at 5.15 Å", "energy_meV_per_magnetic_atom": -0.8}, {"order": "spins opposed in all of the Gd–Gd pairs at 3.76 Å, none at 3.92 Å and none at 5.15 Å", "energy_meV_per_magnetic_atom": -0.8}, {"order": "parallel spins", "energy_meV_per_magnetic_atom": 0}]}, "structure": {"cell": {"a": 5.154, "b": 5.495, "c": 5.363, "beta": 95.86}, "sites": [["Gd", "2e", 0, 0.2404, 0.25], ["Nb", "2f", 0.5, 0.6999, 0.25], ["O", "4g", 0.2555, 0.0836, 0.5995], ["O", "4g", 0.2668, 0.4397, 0.9811]], "relaxed_in": "r²SCAN", "starting_structure": "a calculated one from the Alexandria database"}, "ground_state": {"method": "r²SCAN", "program": "dft", "energy_above_hull_meV_per_atom": 0}, "notes_on_the_results": {"notes": ["By their coarse meshes of k-points, the list's energies can be several meV off.", "Spins are opposed in all of the Gd–Gd pairs at 3.76 Å and in all at 3.92 Å. The spins form alternating (001) layers, 2.7 Å apart.", "This is the lowest state found from 12 collinear starts. The list's distances and energies, per Gd, are from rougher runs with fewer k-points, on the structure relaxed from parallel spins. With the full k-points, and relaxed only where that promised a gain, this state lies 1.1 meV per Gd below parallel spins. Relaxing this order promised next to no gain, so its structure is the one to which the parallel start relaxed. The order that is lowest in the list has no final run to set against this one, so the pattern of the opposed spins is in doubt. The list leaves out further states, from −0.6 up."]}}